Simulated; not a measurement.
{"formula": "C8H10O3", "space_group": "P-1", "property": "spin–orbit splittings at the band edges", "method": {"name": "r²SCAN with spin–orbit coupling", "program": "dft", "known_error": "In our tests on 11 semiconductors with no atom heavier than tellurium, r²SCAN's split-off energies were typically 5% under the measured ones (in Carrier and Wei, arXiv:cond-mat/0403409), while its gaps are usually too narrow, and its spin splittings have had only one test against measurement (Sakano et al., arXiv:1205.3005)."}, "notes": ["The bands, and so the gap, were made self-consistent with spin–orbit coupling, with no atom moved.", "The crystal has an inversion, which with time reversal keeps every level twofold, so no band's spins are split.", "Coordinates of k are in the reciprocal axes of the conventional cell.", "The remaining notes are on the crystal's structure and ground state.", "In a crystal of molecules, the gap in r²SCAN+rVV10 was typically 35 to 45% narrower than by G₀W₀ in our tests."], "values": {"r²SCAN_gap_without_the_coupling_eV": 3.52, "r²SCAN_gap_with_the_coupling_eV": 3.52, "valence_top_at": "zone-boundary point k = (0.5, 0, 0)", "conduction_bottom_at": "near k = (0.15, −0.17, 0.04)", "valence_spin_splitting_meV": 0, "valence_spin_splitting_coefficient_α_eV_Å": 0, "conduction_spin_splitting_meV": 0, "conduction_spin_splitting_coefficient_α_eV_Å": 0}, "structure": {"cell": {"a": 4.962, "b": 8.335, "c": 9.622, "alpha": 104.96, "beta": 101.41, "gamma": 101.69}, "sites": [["C", "2i", 0.0148, 0.2355, 0.3942], ["C", "2i", 0.1143, 0.133, 0.2687], ["C", "2i", 0.202, 0.8725, 0.5566], ["C", "2i", 0.2605, 0.7412, 0.0416], ["C", "2i", 0.3224, 0.2502, 0.2236], ["C", "2i", 0.391, 0.538, 0.8242], ["C", "2i", 0.3935, 0.6916, 0.9182], ["C", "2i", 0.425, 0.4246, 0.2671], ["H", "2i", 0.0702, 0.9402, 0.8266], ["H", "2i", 0.0806, 0.6681, 0.6395], ["H", "2i", 0.167, 0.6265, 0.0681], ["H", "2i", 0.1925, 0.3086, 0.4925], ["H", "2i", 0.2071, 0.0363, 0.303], ["H", "2i", 0.0932, 0.804, 0.0138], ["H", "2i", 0.2742, 0.4126, 0.8217], ["H", "2i", 0.3692, 0.5156, 0.3511], ["H", "2i", 0.4204, 0.8304, 0.1411], ["H", "2i", 0.4449, 0.8612, 0.424], ["O", "2i", 0.2859, 0.7837, 0.4471], ["O", "2i", 0.2962, 0.0299, 0.6138], ["O", "2i", 0.4321, 0.1771, 0.1106]], "relaxed_in": "r²SCAN+rVV10", "starting_structure": "a measured one from the Crystallography Open Database"}, "ground_state": {"method": "r²SCAN+rVV10", "program": "dft", "energy_above_hull_meV_per_atom": 168, "magnetic_order": "none"}, "notes_on_the_results": {"notes": ["Without the coupling, neither edge is a threefold level that lies clear of the other bands, so no split-off energy is given.", "The remaining notes are on the crystal's structure and ground state.", "Its volume ends 10% smaller than in the measured structure from which it began. The calculation leaves out thermal and zero-point expansion."]}, "run_times": {"this_property": ["r²SCAN single point, 2 runs (42 atoms): 11 s (36 k-points) and 18 s (128 k-points) on 16 vCPUs (Intel Xeon).", "r²SCAN single point with band energies, 3 runs (42 atoms, 36 k-points): from 10 s (bands at 15 k-points) to 15 s (bands at 136 k-points) on 16 vCPUs (Intel Xeon), summing to 38 s.", "r²SCAN+SOC single point with band energies (42 atoms, 36 k-points, with a search for the band edges over many further k-points): 32 s on 16 vCPUs (Intel Xeon).", "Together these used 26 vCPU-minutes."]}}